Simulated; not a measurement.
{"material": "amorphous SiO₂/largely crystalline HfO₂ with an oxide layer of 50% P and 50% Tc", "family": "dipole layers between amorphous silica and largely crystalline hafnia", "design": {"dopant": "P", "codopant": "Tc", "share": 50}, "added_cations_1e14_per_cm2": {"P": 3.63, "Tc": 3.63}, "method": "Learned potentials made this structure. NEP89 quenched the two films, and PET-MAD relaxed them, and then, with every mass set to 25 u, melted the middle of the stack at 5000 K, held it at 3200 K for 4.5 ps, cooled it to 1400 K in 9 ps and then to 100 K, and relaxed it. r²SCAN at 500 eV (PAW, Γ point, dipole correction) then relaxed it for up to 12 steps, towards 0.12 eV/Å. Atoms tagged 0 stayed where the potentials put them, and those tagged 2 moved as one body. The undoped stacks' and crystalline oxides' values were calculated beforehand in the DFT code, with the same PAW files. A threshold shift is the vacuum step of a blank, which is the same stack with a layer of HfO₂, less this stack's. In trials with P alone, no chain of bonds joined the silica to the hafnia in 3 of 16 cells. The shift of such a cell is that of two separate faces with the oxide between them, and not of a bonded gate stack. In trials with Tc alone, no chain of bonds joined the silica to the hafnia in 8 of 11 cells. The shift of such a cell is that of two separate faces with the oxide between them, and not of a bonded gate stack.", "check_against_measurements": "This method missed its check: for six elements, differences between mean shifts were 0.32 V off, where 0.25 was allowed and predicting no change gives 0.44. That supports a large change's direction, and not its size. The other quantities are unchecked. No measured shift was compared for P. No measured shift was compared for Tc.", "limits": "There is no silicon channel, gate metal or fixed charge, and the layer was put at the interface by hand. The potentials have no explicit long-range electrostatics. PET-MAD's energies favour large dipoles more than r²SCAN's do, so it probably exaggerates differences between layers. The slab's free faces can set its gap. The melt's height is fixed by an assumed volume for each oxide, which the added thickness mostly repeats.", "note": "This is one small glass. Its step scatters from glass to glass by 0.6 to 1.2 V, depending on the layer, so only the mean of many is a prediction. A state's shares are as the DFT code divides it among the atoms, and another division would give other shares.", "zero_of_the_shifts": "The blank only adds HfO₂ to HfO₂, which should shift nothing, yet its vacuum step lies 0.26 ± 0.05 V from that of the stack with no layer, for an unknown cause. So the zero of these shifts is unsure by about that much, and those from the blank were mostly more negative than the measured ones.", "r2SCAN": {"vacuum_step_hafnia_less_silica_eV": -0.136, "slab_gap_eV": 0.809, "highest_filled_state_shares": {"Si": 0.0, "O": 0.92, "Hf": 0.02, "Tc": 0.02, "P": 0.04}, "lowest_empty_state_shares": {"Si": 0.01, "O": 0.5, "Hf": 0.01, "Tc": 0.49, "P": 0.0}, "threshold_shift_V": -1.372, "largest_force_left_eV_per_angstrom": 1.904, "dopants": {"P": {"effective_coordination_number": 3.92, "oxygen_bond_angstrom": 1.547, "share_of_its_oxygens_on_Si": 0.0, "share_of_its_oxygens_on_Hf": 0.75}, "Tc": {"effective_coordination_number": 3.77, "oxygen_bond_angstrom": 1.726, "share_of_its_oxygens_on_Si": 0.12, "share_of_its_oxygens_on_Hf": 0.31}}, "Si_O_Si_bridges": 47, "oxygens_on_one_Si": 2, "O_O_bonds": 0}, "structure_from_the_learned_potentials": {"cell_angstrom": [10.5, 10.5, 32.0], "elements": "Si O O O O O O Si O Si O O Si O Si Si O O O O O O O Si O Si Si Si O Si O O Si O Si O O O Si Si O O O O O O Si Si O O O O O O Si Si O O O O O Si Si O O O O Si O Si O Si O Hf Hf O Hf Hf Hf O O Hf Hf O O Hf Hf O Hf O O O O O O O Hf O Hf Hf O O O Hf O O O O O O Hf O O Hf O O O Hf O O O Hf O O O Hf O Hf O O O O O O O Hf Hf O Hf Hf O O O O Tc P Tc O P O O O O O O O O O O O Tc O P O O O O Tc O O O P O O O O", "tags": "00010101010100010110011010101001110000010110100111100011001011001011111012222121222122121121212221111221221122111111122222211221112121211221211111111111111111111111111111111111", "positions_angstrom": [[4.192, 7.309, 6.539], [10.113, 2.678, 7.215], [5.676, 0.878, 5.417], [4.441, 4.419, 12.376], [7.445, 2.252, 6.923], [4.203, 7.1, 12.457], [2.158, 2.069, 6.694], [5.36, 8.162, 12.033], [2.629, 6.923, 6.312], [1.143, 2.814, 13.752], [1.363, 6.406, 8.64], [2.526, 5.616, 10.985], [7.486, 5.762, 8.874], [6.693, 7.176, 8.761], [5.198, 10.013, 6.236], [8.178, 0.352, 10.049], [8.448, 8.192, 6.673], [7.708, 5.608, 10.471], [9.124, 7.853, 11.494], [10.499, 6.681, 6.272], [5.989, 3.708, 5.55], [3.183, 2.732, 10.936], [1.143, 7.862, 10.669], [3.377, 1.341, 7.49], [0.542, 9.614, 12.447], [1.363, 6.176, 7.012], [0.132, 0.59, 11.902], [5.959, 2.256, 6.3], [5.285, 9.643, 12.688], [1.162, 3.162, 7.376], [6.44, 9.789, 7.258], [8.777, 5.59, 12.794], [1.28, 6.304, 10.223], [9.158, 0.342, 11.319], [8.837, 1.728, 7.52], [5.156, 6.067, 6.18], [8.263, 9.516, 9.076], [6.666, 4.734, 7.92], [5.213, 7.354, 9.377], [10.39, 5.487, 12.539], [4.788, 8.552, 5.633], [5.074, 1.802, 12.516], [4.899, 5.969, 10.185], [4.737, 2.256, 7.4], [6.711, 0.526, 10.787], [1.644, 3.34, 8.931], [6.424, 5.077, 6.326], [6.039, 0.533, 12.266], [7.248, 0.559, 13.402], [2.73, 2.618, 13.493], [0.616, 4.204, 13.137], [8.926, 6.031, 8.19], [8.643, 1.626, 9.128], [3.774, 10.405, 6.906], [3.875, 2.893, 12.371], [8.071, 6.608, 11.723], [4.245, 7.67, 8.137], [7.83, 5.786, 5.825], [5.169, 8.535, 10.459], [1.404, 4.589, 6.689], [0.512, 6.929, 13.032], [0.184, 8.121, 11.948], [8.938, 6.659, 6.68], [8.978, 0.225, 6.908], [0.255, 1.599, 13.148], [2.813, 1.052, 8.987], [0.051, 5.457, 10.892], [2.104, 2.128, 9.934], [0.976, 1.288, 10.714], [4.016, 5.749, 11.543], [6.753, 7.366, 12.285], [8.029, 9.513, 7.466], [4.278, 9.485, 22.979], [9.498, 1.491, 26.156], [4.25, 9.324, 25.055], [0.751, 7.885, 26.579], [5.999, 1.489, 26.156], [6.491, 7.561, 17.151], [9.498, 6.74, 26.155], [2.511, 9.772, 20.491], [2.5, 8.207, 24.762], [7.748, 9.327, 25.058], [2.499, 6.737, 26.152], [3.929, 1.344, 22.11], [0.746, 5.444, 26.522], [0.749, 4.073, 25.053], [9.355, 5.701, 22.473], [7.744, 5.447, 26.528], [2.477, 10.392, 22.397], [9.203, 1.838, 21.539], [7.75, 2.639, 26.582], [0.708, 9.367, 22.92], [5.999, 2.959, 24.767], [4.382, 1.11, 18.623], [7.75, 7.888, 26.583], [4.248, 7.885, 26.581], [7.747, 4.077, 25.056], [8.532, 2.622, 14.951], [5.818, 4.176, 18.618], [5.857, 0.189, 22.476], [7.698, 10.011, 22.939], [2.499, 2.957, 24.761], [4.247, 2.636, 26.581], [0.35, 6.51, 19.706], [7.744, 0.198, 26.531], [9.487, 0.238, 24.571], [9.714, 2.35, 17.474], [0.14, 10.433, 20.273], [0.751, 2.635, 26.58], [2.494, 0.233, 24.57], [0.616, 2.96, 21.38], [7.804, 6.818, 22.929], [1.892, 5.256, 19.395], [4.433, 3.118, 21.438], [6.934, 0.346, 18.251], [0.543, 4.283, 22.991], [7.642, 8.152, 18.737], [0.749, 9.323, 25.054], [9.498, 8.212, 24.767], [5.994, 0.236, 24.571], [0.746, 0.194, 26.524], [4.249, 4.074, 25.054], [2.496, 5.483, 24.569], [6.298, 2.02, 21.712], [5.189, 6.593, 15.736], [5.999, 6.737, 26.155], [5.993, 5.486, 24.569], [6.038, 5.99, 22.378], [8.906, 6.759, 20.472], [1.072, 1.348, 22.374], [4.249, 0.194, 26.526], [9.61, 4.355, 20.803], [6.0, 8.21, 24.767], [4.498, 4.293, 22.995], [9.486, 5.487, 24.57], [7.831, 3.188, 21.008], [9.624, 10.41, 22.105], [9.498, 2.961, 24.767], [2.499, 1.488, 26.154], [2.5, 5.62, 22.495], [4.248, 5.443, 26.525], [6.522, 7.42, 20.844], [7.784, 4.293, 22.788], [3.89, 3.687, 19.38], [5.447, 10.328, 18.817], [2.368, 3.881, 18.819], [3.898, 5.464, 16.221], [4.944, 4.086, 16.75], [1.306, 9.82, 19.468], [3.081, 6.445, 17.31], [7.278, 3.016, 19.103], [6.127, 6.029, 18.25], [6.52, 9.129, 15.544], [8.507, 9.147, 20.815], [6.2, 1.343, 15.913], [5.625, 9.976, 20.515], [1.472, 2.818, 19.464], [5.983, 4.545, 20.778], [4.118, 6.664, 22.208], [8.217, 6.877, 16.215], [7.185, 0.193, 15.196], [8.215, 4.447, 16.942], [7.845, 7.911, 20.259], [2.972, 5.156, 14.859], [10.098, 5.113, 15.719], [8.712, 0.155, 15.869], [2.521, 3.853, 21.566], [9.615, 3.226, 16.073], [1.624, 10.426, 18.171], [0.928, 8.274, 19.308], [9.847, 6.114, 17.974], [9.071, 5.737, 16.739], [2.421, 3.906, 17.33], [0.764, 2.801, 15.329], [0.804, 6.508, 21.729], [5.013, 8.901, 17.862]]}, "structure_after_r2SCAN": {"cell_angstrom": [10.5, 10.5, 32.0], "elements": "Si O O O O O O Si O Si O O Si O Si Si O O O O O O O Si O Si Si Si O Si O O Si O Si O O O Si Si O O O O O O Si Si O O O O O O Si Si O O O O O Si Si O O O O Si O Si O Si O Hf Hf O Hf Hf Hf O O Hf Hf O O Hf Hf O Hf O O O O O O O Hf O Hf Hf O O O Hf O O O O O O Hf O O Hf O O O Hf O O O Hf O O O Hf O Hf O O O O O O O Hf Hf O Hf Hf O O O O Tc P Tc O P O O O O O O O O O O O Tc O P O O O O Tc O O O P O O O O", "tags": "00010101010100010110011010101001110000010110100111100011001011001011111012222121222122121121212221111221221122111111122222211221112121211221211111111111111111111111111111111111", "positions_angstrom": [[4.192, 7.309, 6.539], [10.113, 2.678, 7.215], [5.676, 0.878, 5.417], [4.47, 4.46, 12.383], [7.445, 2.252, 6.923], [4.222, 7.141, 12.451], [2.158, 2.069, 6.694], [5.384, 8.196, 12.024], [2.629, 6.923, 6.312], [1.173, 2.859, 13.801], [1.363, 6.406, 8.64], [2.54, 5.655, 10.994], [7.486, 5.762, 8.874], [6.693, 7.176, 8.761], [5.198, 10.013, 6.236], [8.22, 0.352, 10.069], [8.448, 8.192, 6.673], [7.728, 5.618, 10.467], [9.136, 7.888, 11.498], [10.499, 6.681, 6.272], [5.989, 3.708, 5.55], [3.292, 2.797, 10.852], [1.142, 7.884, 10.666], [3.377, 1.341, 7.49], [0.572, 9.634, 12.471], [1.363, 6.176, 7.012], [0.184, 0.633, 11.973], [5.959, 2.256, 6.3], [5.365, 9.66, 12.716], [1.162, 3.162, 7.376], [6.44, 9.789, 7.258], [8.782, 5.622, 12.793], [1.285, 6.324, 10.23], [9.242, 0.384, 11.307], [8.837, 1.728, 7.52], [5.156, 6.067, 6.18], [8.263, 9.516, 9.076], [6.666, 4.734, 7.92], [5.213, 7.354, 9.377], [10.391, 5.505, 12.557], [4.788, 8.552, 5.633], [5.085, 1.824, 12.491], [4.906, 5.978, 10.187], [4.737, 2.256, 7.4], [6.782, 0.53, 10.853], [1.644, 3.34, 8.931], [6.424, 5.077, 6.326], [6.084, 0.571, 12.32], [7.238, 0.713, 13.508], [2.738, 2.666, 13.408], [0.586, 4.218, 13.17], [8.926, 6.031, 8.19], [8.643, 1.626, 9.128], [3.774, 10.405, 6.906], [3.908, 2.932, 12.327], [8.09, 6.63, 11.715], [4.245, 7.67, 8.137], [7.83, 5.786, 5.825], [5.171, 8.551, 10.448], [1.404, 4.589, 6.689], [0.521, 6.95, 13.025], [0.198, 8.149, 11.957], [8.938, 6.659, 6.68], [8.978, 0.225, 6.908], [0.271, 1.616, 13.25], [2.813, 1.052, 8.987], [0.067, 5.473, 10.905], [2.15, 2.153, 9.944], [1.082, 1.35, 10.833], [4.03, 5.784, 11.554], [6.765, 7.382, 12.257], [8.029, 9.513, 7.466], [3.618, 9.763, 23.286], [8.837, 1.78, 26.494], [3.589, 9.613, 25.393], [0.091, 8.174, 26.917], [5.338, 1.778, 26.494], [6.371, 7.664, 17.379], [8.837, 7.029, 26.493], [1.918, 10.508, 20.79], [1.839, 8.496, 25.1], [7.087, 9.616, 25.396], [1.839, 7.026, 26.49], [3.292, 1.665, 22.611], [0.085, 5.733, 26.86], [0.088, 4.362, 25.391], [8.746, 5.982, 22.792], [7.083, 5.736, 26.866], [1.814, 10.732, 22.781], [8.481, 2.131, 21.954], [7.089, 2.928, 26.92], [0.066, 9.644, 23.233], [5.339, 3.248, 25.105], [4.632, 1.645, 18.58], [7.09, 8.177, 26.921], [3.588, 8.174, 26.919], [7.087, 4.366, 25.394], [8.946, 2.963, 15.357], [5.116, 4.434, 19.015], [5.182, 0.451, 22.778], [7.023, 10.303, 23.242], [1.838, 3.246, 25.099], [3.586, 2.925, 26.919], [-0.062, 7.008, 20.067], [7.083, 0.487, 26.869], [8.826, 0.527, 24.909], [10.002, 2.151, 17.641], [-0.522, 10.916, 20.616], [0.091, 2.924, 26.918], [1.834, 0.522, 24.908], [-0.106, 3.235, 21.799], [7.182, 7.111, 23.2], [1.398, 5.631, 19.791], [3.729, 3.372, 21.802], [7.161, 0.678, 19.017], [-0.117, 4.584, 23.345], [7.336, 8.326, 19.008], [0.089, 9.612, 25.392], [8.837, 8.501, 25.105], [5.334, 0.526, 24.909], [0.085, 0.484, 26.861], [3.588, 4.364, 25.392], [1.835, 5.772, 24.907], [5.602, 2.274, 21.942], [4.89, 7.018, 15.951], [5.338, 7.026, 26.493], [5.332, 5.775, 24.907], [5.423, 6.254, 22.724], [8.468, 6.993, 20.752], [0.348, 1.642, 22.831], [3.589, 0.483, 26.864], [8.916, 4.594, 21.208], [5.339, 8.499, 25.105], [3.838, 4.585, 23.324], [8.826, 5.776, 24.908], [7.156, 3.474, 21.338], [8.966, 10.709, 22.483], [8.838, 3.25, 25.105], [1.838, 1.777, 26.492], [1.911, 5.888, 22.848], [3.588, 5.732, 26.863], [6.022, 7.584, 21.01], [7.056, 4.612, 23.094], [3.12, 3.823, 19.632], [5.514, 10.769, 19.01], [1.609, 4.191, 19.223], [3.532, 5.959, 16.392], [4.201, 4.463, 17.045], [0.69, 10.373, 19.827], [2.594, 6.843, 17.457], [6.695, 3.442, 19.378], [5.752, 6.158, 18.383], [6.888, 9.164, 15.644], [7.972, 9.348, 21.173], [6.84, 1.305, 16.327], [5.066, 10.324, 20.676], [0.678, 3.186, 19.892], [5.234, 4.813, 21.065], [3.513, 6.939, 22.505], [7.931, 6.608, 16.548], [7.552, 0.21, 15.258], [8.978, 4.46, 17.772], [7.37, 8.111, 20.554], [2.668, 5.608, 14.995], [10.14, 5.405, 15.893], [9.179, 0.131, 15.567], [1.842, 4.112, 21.928], [10.078, 3.376, 16.517], [0.907, 10.893, 18.47], [0.505, 8.785, 19.816], [9.937, 6.832, 18.073], [9.248, 5.902, 17.046], [1.389, 4.207, 17.73], [1.058, 2.934, 15.413], [0.235, 6.8, 22.104], [5.207, 9.447, 17.862]]}, "run_times": ["melt and quench of 2 cells with the learned potential PET-MAD, 64 runs (176 atoms): 3,109 to 8,227 s each on 4 vCPUs (AMD EPYC, Intel Xeon).", "r²SCAN relaxation, 126 runs (176 atoms): 161 to 2,006 s each on 16 vCPUs (AMD EPYC, Intel Xeon).", "HSE06 single point, 3 runs (176 atoms): 823 to 1,023 s each on 16 vCPUs (AMD EPYC)."]}